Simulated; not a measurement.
{"formula": "YAl3(BO3)4", "space_group": "R32", "property": "relaxed structure and ground state", "method": {"name": "optB86b-vdW", "program": "VASP 6.6.1", "in_general": "The crystal is relaxed with density functional theory in VASP, a plane-wave PAW code, using optB86b-vdW, a nonlocal van der Waals functional, with spin. DFT starts from a learned potential's guess (PET-MAD or PET-OMat) where that lies near the starting structure, and from the starting structure too where the guess goes far. A few collinear magnetic orders are tried wherever a moment survives, and the relaxation keeps the starting symmetry unless such an order lowers it. All this is at 0 K, for perfectly ordered crystals, without zero-point energy, spin–orbit coupling or a Hubbard U. VASP gives the energies, forces and stresses, and our own optimiser moves the atoms and the cell, with the stress corrected for the finite cutoff."}, "values": {"volume_Å3_per_atom": 9.1, "density_g_per_cm3": 3.7, "formation_energy_eV_per_atom": -3.011, "band_gap_eV": 5.45, "least_direct_gap_eV": 5.52, "magnetic_order": "none"}, "structure": {"cell": {"a": 9.334, "c": 7.237}, "sites": [["Y", "3a", 0, 0, 0], ["Al", "9d", 0.4446, 0, 0], ["B", "3b", 0, 0, 0.5], ["B", "9e", 0.5567, 0, 0.5], ["O", "9e", 0.1488, 0, 0.5], ["O", "9e", 0.4083, 0, 0.5], ["O", "18f", 0.0328, 0.8165, 0.1875]], "relaxed_in": "optB86b-vdW", "starting_structure": "a calculated one from the Materials Project", "before_relaxation": {"space_group": "R32", "cell": {"a": 9.365, "c": 7.312}, "sites": [["Y", "3a", 0, 0, 0], ["Al", "9d", 0.4448, 0, 0], ["B", "3b", 0, 0, 0.5], ["B", "9e", 0.5565, 0, 0.5], ["O", "9e", 0.1486, 0, 0.5], ["O", "9e", 0.4082, 0, 0.5], ["O", "18f", 0.0324, 0.8159, 0.1882]]}}, "notes_on_the_results": {"notes": ["Relaxed YAl₃(BO₃)₄: space group R32, 20 atoms in the primitive cell, 9.10 Å³ per atom, 3.70 g/cm³", "Neighbours: Y has 6 O at 2.32 Å [distorted YO₆ trigonal prism; 6 more O at 3.07 Å]. Al has 6 O (2 at 1.87, 2 at 1.93 and 2 at 1.94 Å) [AlO₆ octahedron, angles 78 to 99°]. B1 and B2 have 3 O at 1.38 to 1.39 Å. O1 and O2 have 1 B at 1.39 Å and 2 Al at 1.93 to 1.94 Å. O3 has 1 B at 1.38 Å, 1 Al at 1.87 Å (B–O–Al 134°) and 1 Y at 2.32 Å. The shortest Al–Al distance is 3.01 Å and Y–Al 3.65 Å.", "Formation energy: −3.011 eV per atom, from hcp Y (space group P6_3/mmc), fcc Al (space group Fm-3m), α-rhombohedral B (space group R-3m) and O₂ molecules.", "Magnetism: no moments survive from a start with parallel spins.", "Band gap (optB86b-vdW): 5.45 eV, indirect, from the zone-boundary point k = (0, 1, 0.5) to a point near k = (0.03, 0, 0.58). The least direct gap is 5.52 eV, at a point near k = (0.14, 0, 0.57). Here k is in the reciprocal axes of the conventional cell."]}, "run_times": {"this_calculation": ["VASP, optB86b-vdW single point, 2 runs (20 atoms): 31 s (3×3×3 k-mesh, spin-polarised, light settings) and 60 s (5×5×5 k-mesh) on 32 vCPUs.", "The learned potential PET-OMat, finite-difference Hessian to precondition DFT's relaxation (20 atoms): 9 s on 4 vCPUs (Intel Xeon).", "VASP, optB86b-vdW relaxation (20 atoms, 3×3×3 k-mesh, 3 steps): 46 s on 32 vCPUs (AMD EPYC).", "VASP, optB86b-vdW single point with band energies (20 atoms, 4×4×4 k-mesh, bands at 134 k-points): 93 s on 32 vCPUs (AMD EPYC).", "Together these used 2.1 vCPU-hours."]}}